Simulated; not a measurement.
{"formula": "Yb3SbBr3", "space_group": "Pm-3m", "property": "band gap", "method": {"name": "HSE06, without phonons or spin–orbit coupling, but for the values that name the coupling", "program": "dft", "known_error": "In our tests on two compounds of divalent ytterbium, HSE06's gap without spin–orbit coupling was 0.3 and 0.85 eV narrower than the measured one."}, "notes": ["The change that spin–orbit coupling makes to the gap is from HSE06 made self-consistent with it.", "HSE06 puts ytterbium's filled 4f levels too high, so a gap that starts from them is too narrow, and far too narrow with the coupling.", "The remaining notes are on the crystal's structure and ground state.", "r²SCAN binds trivalent Yb too weakly, by about 0.6 eV for each Yb atom beyond its usual error, and divalent YbCl₂ by 0.4, in our tests against measurement."], "caution": "The crystal's structure or ground state is in some doubt; see the notes after the results.", "values": {"band_gap_eV": 1.39, "gap_type": "direct", "valence_top_at": "Γ", "conduction_bottom_at": "Γ", "least_direct_gap_eV": 1.39, "band_gap_with_spin_orbit_eV": 1.12, "least_direct_gap_with_spin_orbit_eV": 1.12}, "structure": {"cell": {"a": 5.984}, "sites": [["Yb", "3c", 0, 0.5, 0.5], ["Sb", "1b", 0.5, 0.5, 0.5], ["Br", "3d", 0.5, 0, 0]], "relaxed_in": "r²SCAN+rVV10", "starting_structure": "a calculated one from the Open Quantum Materials Database"}, "ground_state": {"method": "r²SCAN+rVV10", "program": "dft", "energy_above_hull_meV_per_atom": 17, "band_gap_eV": 0.0, "band_gap_with_spin_orbit_eV": 0.0, "magnetic_order": "none"}, "notes_on_the_results": {"notes": ["The structure was relaxed as a metal's, since r²SCAN+rVV10 leaves it no gap.", "The remaining notes are on the crystal's structure and ground state.", "r²SCAN puts ytterbium's filled 4f states too high, which often closes a gap. In that functional the crystal's electrons nearly fill whole bands, so the real one may well be a semiconductor.", "Spin–orbit coupling takes the ground state's density of states at the Fermi level from 0.09 to 5.19 per eV per atom. So large a change may come from a sharp peak, and is then unreliable."]}, "run_times": {"this_property": ["HSE06 single point with band energies (7 atoms, 5×5×5 k-mesh, bands at 6 k-points): 2.6 min on 16 vCPUs (Intel Xeon).", "HSE06+SOC single point with band energies (7 atoms, 5×5×5 k-mesh, bands at 1 k-point): 4.4 min on 32 vCPUs (Intel Xeon).", "Together these used 3.1 vCPU-hours."]}}